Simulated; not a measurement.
{"formula": "BaSrY4Cu2O10", "space_group": "Pmc2_1", "property": "relaxed structure and formation energy", "method": {"name": "r²SCAN+U (U = 3 eV on Cu)", "program": "dft", "known_error": "On oxides, oxysalts and halides of mono- and divalent Cu in our tests, each left out of the fit of its elements' energies, it missed measured formation enthalpies by 0.02 eV per atom on average. Its competing phases and elements may have used any of our builds. Put on one zero, their energies agreed within 0.13 meV per atom in nine of ten, but about one magnetic run in fifty ended in another state."}, "notes": ["A learned potential took the relaxation's first steps, and DFT finished it. No distortion of lower symmetry was looked for, except any that an order of spins or orbitals brings, so the crystal may be unstable against one.", "The hull is built from a list of measured and predicted phases of these elements, in the same method. Most of those were relaxed by a learned potential and then loosely by DFT, which in a few left the potential's cell as it was.", "The energies of the metals with a U, and of O₂, F₂ and Cl₂, each have a shift that is fitted to measured formation enthalpies.", "A label such as Y1 counts that element's sites, in the structure's order.", "Our list of phases has no other structure of this formula, so none was compared.", "The relaxed crystal is itself among the listed phases, one from the Materials Project.", "Its gap is called direct or indirect in the zone of the magnetic cell, which is twice as large as the crystal's primitive cell and folds its bands.", "In our tests on ten oxides and oxychlorides of divalent Cu, the gap in r²SCAN with a U missed measured ones by 0.4 eV on average, and was from 1.0 too narrow to 0.4 too wide.", "r²SCAN+U can choose the wrong magnetic order, or give one to a crystal that really has none."], "caution": "Some of these results are doubtful; see the notes after them.", "structure": {"cell": {"a": 5.636, "b": 7.129, "c": 12.082}, "sites": [["Ba", "2a", 0, 0.182, 0], ["Sr", "2b", 0.5, 0.3305, 0.1851], ["Y", "2a", 0, 0.3551, 0.668], ["Y", "2a", 0, 0.3644, 0.3815], ["Y", "2b", 0.5, 0.1336, 0.8059], ["Y", "2b", 0.5, 0.1455, 0.5207], ["Cu", "2a", 0, 0.0356, 0.2538], ["Cu", "2b", 0.5, 0.4664, 0.9327], ["O", "2a", 0, 0.3282, 0.1929], ["O", "2b", 0.5, 0.1735, 0.9986], ["O", "4c", 0.2427, 0.0866, 0.6618], ["O", "4c", 0.2474, 0.1062, 0.366], ["O", "4c", 0.2578, 0.3998, 0.8187], ["O", "4c", 0.258, 0.4172, 0.5276]], "relaxed_in": "r²SCAN+U (U = 3 eV on Cu)", "before_relaxation": {"source": "a calculated one from the Materials Project", "space_group": "Pmc2_1", "cell": {"a": 5.689, "b": 7.216, "c": 12.204}, "sites": [["Ba", "2a", 0, 0.1799, 0], ["Sr", "2b", 0.5, 0.3242, 0.185], ["Y", "2a", 0, 0.3553, 0.668], ["Y", "2a", 0, 0.363, 0.3808], ["Y", "2b", 0.5, 0.1365, 0.8065], ["Y", "2b", 0.5, 0.1457, 0.5204], ["Cu", "2a", 0, 0.032, 0.2552], ["Cu", "2b", 0.5, 0.4693, 0.9321], ["O", "2a", 0, 0.3294, 0.1934], ["O", "2b", 0.5, 0.1733, 0.9995], ["O", "4c", 0.2434, 0.0863, 0.6618], ["O", "4c", 0.2473, 0.1038, 0.3669], ["O", "4c", 0.2574, 0.4001, 0.8187], ["O", "4c", 0.2575, 0.4151, 0.5273]]}}, "values": {"formation_energy_eV_per_atom": -3.058, "energy_above_hull_meV_per_atom": 18, "band_gap_eV": 2.2, "gap_is_direct": true, "least_direct_gap_eV": 2.2, "density_g_per_cm3": 5.94, "volume_Å3_per_atom": 13.48, "magnetic_order": "antiferromagnetic", "kind_of_order_is_decided_in_this_method": true, "net_moment_μB_per_formula_unit": 0.0, "dimensions_of_bonding": 3, "is_polar": true, "nearest_neighbours_Å": {"Cu–O": 1.97, "Y–O": 2.28, "Sr–O": 2.52, "Ba–O": 2.55}, "neighbours": {"Ba": "11 O at 2.55 to 3.22 Å and 1 Cu at 3.24 Å", "Sr": "9 O (1 at 2.52 and 8 at 2.82 to 3.06 Å) [2 more O at 3.32 Å]", "Y1, Y3 and Y4": "7 O at 2.28 to 2.37 Å and 1 Cu at 2.82 to 2.97 Å", "Y2": "7 O (1 at 2.29, 4 at 2.32 and 2 at 2.35 Å)", "Cu1 and Cu2": "5 O at 1.97 to 2.23 Å and 2 Y at 2.81 to 2.97 Å [CuO₅ square pyramid]", "O1": "1 Cu at 2.21 Å, 2 Y at 2.28 and 2.29 Å, 1 Ba at 2.55 Å and 2 Sr at 2.82 Å", "O2": "1 Cu at 2.23 Å, 2 Y at 2.29 and 2.35 Å, 1 Sr at 2.52 Å and 2 Ba at 2.82 Å", "O3": "1 Cu at 1.97 Å, 3 Y (1 at 2.28, 1 at 2.29 and 1 at 2.35 Å) and 1 Ba at 3.06 Å", "O4, O5 and O6": "1 Cu at 1.97 to 2.01 Å, 3 Y at 2.28 to 2.37 Å, 1 Ba at 2.96 to 3.22 Å and 1 Sr at 2.86 to 3.06 Å"}, "shortest_distances_of_other_pairs_Å": {"Sr–Cu": 3.2, "Y–Y": 3.26, "Ba–Y": 3.54, "Sr–Y": 3.61, "Ba–Sr": 3.75}, "lowest_mixture_of_other_formulas": [{"formula": "BaY2CuO5", "space_group": "Pnma", "share_of_atoms": 0.5, "formation_energy_eV_per_atom": -3.066, "structure_is_from": "the Materials Project"}, {"formula": "Y2O3", "space_group": "Ia-3", "share_of_atoms": 0.278, "formation_energy_eV_per_atom": -3.96, "structure_is_from": "the Materials Project"}, {"formula": "SrCuO2", "space_group": "Cmcm", "share_of_atoms": 0.222, "formation_energy_eV_per_atom": -1.993, "structure_is_from": "the Materials Project"}], "energy_above_that_mixture_meV_per_atom": 18}, "notes_on_the_results": {"notes": ["Through its 11 O, Ba shares faces with 2 Sr, 6 Y and 3 Cu, edges with 3 Y and 1 Cu, and corners with 2 Ba, 4 Sr and 5 Y. Through its 9 O, Sr shares faces with 2 Ba, 4 Y and 1 Cu, edges with 4 Y and 3 Cu, and corners with 4 Ba, 2 Sr and 4 Y. Through its 7 O, each Y shares faces with 1 to 2 Ba, 0 to 2 Sr, 1 Y and 0 to 1 Cu, edges with 0 to 2 Ba, 0 to 2 Sr, 3 to 5 Y and 1 to 2 Cu, and corners with 0 to 2 Ba, 0 to 2 Sr, 0 to 4 Y and 0 to 5 Cu. Through its 5 O, Cu1 shares faces with 1 Ba and 1 Y, edges with 1 Ba, 2 Sr and 3 Y, and corners with 5 Y. Through its 5 O, Cu2 shares faces with 2 Ba, 1 Sr and 1 Y, edges with 1 Sr and 3 Y, and corners with 5 Y.", "The formation energy is relative to bcc Ba, fcc Sr (ferromagnetic in r²SCAN, unlike the real metal; the moments lower that metal by about 8 meV per Sr atom), hcp Y (ferromagnetic in r²SCAN, unlike the real metal; the moments lower that metal by about 40 meV per Y atom), Cu's fitted energy and O₂'s fitted energy.", "Occupations of the d shells' natural orbitals, out of 1 for each spin, with U = 3 eV on Cu: Cu1, majority 1.00 × 2, 0.99 × 2, 0.98 and minority 1.00 × 2, 0.99, 0.97, 0.39; Cu2, majority 1.00 × 2, 0.99 × 2, 0.98 and minority 1.00 × 2, 0.99, 0.98, 0.39.", "The electrons with a U may settle in several states, and this is the lowest that a search found in this cell."]}, "run_times": {"relaxation_and_ground_state": ["The learned potential PET-MAD, first guess at the structure, which DFT may not use (36 atoms): 19 s on 4 vCPUs (AMD EPYC).", "r²SCAN+U single point, 32 runs (spin-polarised): from 19 s (36 atoms, 24 k-points) to 1.8 min (72 atoms, 48 k-points) on 16 vCPUs (AMD EPYC), summing to 23 min.", "r²SCAN+U single point (36 atoms, 24 k-points, light settings): 31 s on 4 vCPUs (AMD EPYC).", "r²SCAN+U search for the lowest filling of the orbitals (36 atoms, 6 k-points, spin-polarised, light settings): 2.0 min on 4 vCPUs (Intel Xeon).", "r²SCAN+U search for the lowest filling of the orbitals (72 atoms, 4 k-points, spin-polarised, light settings): 28 s on 16 vCPUs (AMD EPYC).", "r²SCAN+U relaxation (36 atoms, 24 k-points, spin-polarised, 6 steps): 57 s on 16 vCPUs (AMD EPYC).", "r²SCAN+U single point with band energies, 3 runs (72 atoms, 48 k-points, spin-polarised): from 4.0 min (bands at 46 k-points) to 5.4 min (bands at 56 k-points) on 16 vCPUs (AMD EPYC), summing to 14 min.", "Together these used 10 vCPU-hours."]}}